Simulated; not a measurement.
{"material": "NiAs2", "space_group": "Pa-3 (205)", "method": "Plane-wave PAW DFT in our DFT code, on a perfect, fully ordered crystal, which may really be disordered, or stable only at another pressure or temperature. The main method, r²SCAN, relaxed it at 0 K within its space group, and searched its primitive cell for a lower electronic or magnetic state. Its Fermi surface is in r²SCAN, PBEsol, LAK (the meta-GGA of Lebeda, Aschebrock and Kümmel), HSE06 and r²SCAN with spin–orbit coupling, all from that structure and any moments, with no further search. Spin–orbit coupling is left out unless it's named. The interpolated bands were cut into sheets at a row of energies, for a thermal mean at 295 K, and Chambers's formula was summed over the electrons' semiclassical orbits on them, without magnetic breakdown. Except in any section on phonons, the scattering isn't calculated. Every state is assumed to have either the same mean free path λ or the same relaxation time, whose size then cancels from the weak-field Hall coefficient.", "definitions": "The Hall tensor R is that of E = (R B) × J, and is negative for electrons. Its mean is a third of its trace. The Hall density is 1/|eR|, from that mean, and counts the carriers only for a single round pocket. ρλ is the resistivity times an equal path, and its mean is that of the mean conductivity. The Hall mobility is the size of the mean R over the mean resistivity, so in an anisotropic metal it mixes directions. It's left out where the anisotropy is extreme, or puts it above the mobility for every choice of axes. The ballistic conductance is per area of the named plane. x lies along a, y in the plane of a and b, and z at right angles to both.", "tests": "Our tests, as shares of a Hall tensor's largest component (or of 0.5e-10 m³/C, if that is more), for assumed scattering: in the main method, finer meshes and sheets moved about 4,000 metals' tensors at 0 K by a median 0.3%, about one in 100 by over 10%, and the worst by 56%. Our own sum over the triangles stands in for the orbits where the usual sheets failed, where ρλ differs over tenfold between directions, or where the tensors at 0 and 295 K lie very far apart. In PBEsol, VASP with BoltzTraP2 repeated 131 cells of up to 8 atoms within a median 2.5% for equal paths and 5% for equal times, though a tenth were over about 20% off, and the worst 73%. The finer settings moved the mean transverse magnetoresistance at 100 T nm by a median 0.3% of itself and up to 20%, where it's over 0.001%. HSE06's k-mesh is twice as coarse as the others', and neither it nor the phonons' meshes were tested.", "lab_check": "Our Hall coefficients missed their lab check, which was fixed beforehand for equal paths. In 15 nonmagnetic compounds at room temperature, two of them silicides and none an aluminide, the main method's differed from the measured ones by a median 59%, with one sign wrong, and 5 of 14 elements' signs were wrong too. For equal times the compounds' differed by 57%, with no sign wrong. With the phonons' own scattering they differed by 39%, with no sign wrong, in the 14 that gave a value. Most of the measurements are of films or were read off figures, and three doubtful ones were left out. Other studies of three of our worst misses, which we looked for only afterwards, differ from those used by up to tenfold and lie nearer to ours, so these figures may overstate our errors up to twofold.", "series": ["The As–Ni system: Hall coefficients"], "with_the_phonons'_scattering": "Its phonons weren't calculated, so its stability is unchecked too.", "Hall_coefficient_at_295_K_for_assumed_scattering_1e-10_m3_C": {"r²SCAN": {"equal_mean_free_paths": 16.5, "equal_relaxation_times": 17.4}, "PBEsol": {"equal_mean_free_paths": 8.71, "equal_relaxation_times": 8.13}, "LAK": {"equal_mean_free_paths": 34.6, "equal_relaxation_times": 38.7}, "HSE06": {"equal_mean_free_paths": 22.4, "equal_relaxation_times": 22.1}, "r²SCAN with spin–orbit coupling": {"equal_mean_free_paths": 17.3, "equal_relaxation_times": 18.8}}, "its_mean_for_equal_paths": {"sign": "All 5 methods with a value have it positive, though they share that assumption.", "range_across_methods_1e-10_m3_C": 25.9, "as_percent_of_their_mean_size": 130.0}, "from_that_mean": {"r²SCAN": {"sign": "as of holes", "Hall_density_1e22_per_cm3": 0.378, "Hall_density_per_atom": 0.06, "Hall_mobility_for_each_nm_of_path_cm2_V_s": 4.57}, "PBEsol": {"sign": "as of holes", "Hall_density_1e22_per_cm3": 0.717, "Hall_density_per_atom": 0.114, "Hall_mobility_for_each_nm_of_path_cm2_V_s": 3.13}, "LAK": {"sign": "as of holes", "Hall_density_1e22_per_cm3": 0.181, "Hall_density_per_atom": 0.0286, "Hall_mobility_for_each_nm_of_path_cm2_V_s": 6.9}, "HSE06": {"sign": "as of holes", "Hall_density_1e22_per_cm3": 0.279, "Hall_density_per_atom": 0.0441, "Hall_mobility_for_each_nm_of_path_cm2_V_s": 5.71}, "r²SCAN with spin–orbit coupling": {"sign": "as of holes", "Hall_density_1e22_per_cm3": 0.361, "Hall_density_per_atom": 0.0571, "Hall_mobility_for_each_nm_of_path_cm2_V_s": 4.71}}, "by_band_in_r²SCAN_for_equal_paths": {"about": "The bands near the Fermi level, upwards in energy, but for those with next to no part. Two that a screw axis sticks together on a face of the zone count as one.", "bands": [{"percent_of_the_conductivity": 62.9, "part_of_the_mean_Hall_coefficient_1e-10_m3_C": 30.1}, {"percent_of_the_conductivity": 27.6, "part_of_the_mean_Hall_coefficient_1e-10_m3_C": -9.4}, {"percent_of_the_conductivity": 9.5, "part_of_the_mean_Hall_coefficient_1e-10_m3_C": -4.23}]}, "magnetoresistance": {"about": "The rise of the resistivity in a field, in % and to no finer than 0.001, for equal paths. It depends only on the field times the path. A mean is over fields and currents along x, y and z. These values have no lab check.", "transverse_mean": {"r²SCAN": {"100 T nm": 2.9, "1000 T nm": 120.0}, "PBEsol": {"100 T nm": 2.6, "1000 T nm": 110.0}, "LAK": {"100 T nm": 2.9, "1000 T nm": 150.0}, "HSE06": {"100 T nm": 2.7, "1000 T nm": 120.0}, "r²SCAN with spin–orbit coupling": {"100 T nm": 2.9, "1000 T nm": 120.0}}, "longitudinal_mean": {"r²SCAN": {"100 T nm": 0.57, "1000 T nm": 5.9}, "PBEsol": {"100 T nm": 0.56, "1000 T nm": 7.1}, "LAK": {"100 T nm": 0.36, "1000 T nm": 4.2}, "HSE06": {"100 T nm": 0.44, "1000 T nm": 5.3}, "r²SCAN with spin–orbit coupling": {"100 T nm": 0.42, "1000 T nm": 4.9}}}, "Fermi_surface": {"r²SCAN": {"rho_lambda_1e-16_ohm_m2": 36.1, "mean_speed_1e5_m_s": 4.04, "ballistic_conductance_1e15_S_m2": {"(001)": 0.209, "(110)": 0.207, "(111)": 0.206}}, "PBEsol": {"rho_lambda_1e-16_ohm_m2": 27.8, "mean_speed_1e5_m_s": 4.31, "ballistic_conductance_1e15_S_m2": {"(001)": 0.269, "(110)": 0.269, "(111)": 0.269}}, "LAK": {"rho_lambda_1e-16_ohm_m2": 50.1, "mean_speed_1e5_m_s": 3.71, "ballistic_conductance_1e15_S_m2": {"(001)": 0.152, "(110)": 0.149, "(111)": 0.148}}, "HSE06": {"rho_lambda_1e-16_ohm_m2": 39.2, "mean_speed_1e5_m_s": 4.67, "ballistic_conductance_1e15_S_m2": {"(001)": 0.191, "(110)": 0.19, "(111)": 0.19}}, "r²SCAN with spin–orbit coupling": {"rho_lambda_1e-16_ohm_m2": 36.7, "mean_speed_1e5_m_s": 3.98, "ballistic_conductance_1e15_S_m2": {"(001)": 0.205, "(110)": 0.203, "(111)": 0.203}}}, "at_0_K": {"Hall_coefficient_1e-10_m3_C": {"r²SCAN": {"equal_mean_free_paths": 18.1, "equal_relaxation_times": 19.9}, "LAK": {"equal_mean_free_paths": 40.6, "equal_relaxation_times": 45.9}}, "largest_change_of_a_component_with_finer_meshes_and_sheets_in_r²SCAN": {"equal_mean_free_paths": {"1e-10_m3_C": 0.096, "percent_of_the_largest_component": 0.5}, "equal_relaxation_times": {"1e-10_m3_C": 0.097, "percent_of_the_largest_component": 0.5}}}, "copper_calculated_likewise": {"Hall_coefficient_at_295_K_1e-10_m3_C": {"with_the_phonons'_scattering": {"r²SCAN": -0.399, "PBEsol": -0.389, "RPBE": -0.477}, "equal_mean_free_paths": {"r²SCAN": -0.357, "PBEsol": -0.358, "LAK": -0.35, "HSE06": -0.375}, "equal_relaxation_times": {"r²SCAN": -0.452, "PBEsol": -0.453, "LAK": -0.444, "HSE06": -0.472}}, "transverse_magnetoresistance_at_100_T_nm_percent": {"r²SCAN": 0.027, "PBEsol": 0.027, "LAK": 0.027, "HSE06": 0.028}}, "structure_in_r²SCAN": {"conventional_cell": {"lengths_A": [5.75, 5.75, 5.75], "angles_deg": [90.0, 90.0, 90.0]}, "primitive_vectors_A": [[5.75, 0.0, 0.0], [0.0, 5.75, 0.0], [0.0, 0.0, 5.75]], "fractional_sites": [["Ni", 0.0, 0.0, 0.0], ["Ni", 0.5, 0.0, 0.5], ["Ni", 0.0, 0.5, 0.5], ["Ni", 0.5, 0.5, 0.0], ["As", 0.3781, 0.3781, 0.3781], ["As", 0.1219, 0.6219, 0.8781], ["As", 0.6219, 0.8781, 0.1219], ["As", 0.8781, 0.1219, 0.6219], ["As", 0.6219, 0.6219, 0.6219], ["As", 0.8781, 0.3781, 0.1219], ["As", 0.3781, 0.1219, 0.8781], ["As", 0.1219, 0.8781, 0.3781]]}, "run_times": ["r²SCAN relaxation of the crystal, with a search for lower electronic states, in our DFT code (12 atoms): 57 s on 32 vCPUs (AMD EPYC).", "r²SCAN Fermi sheets at 295 K, with their orbits in a magnetic field, in our DFT code (12 atoms): 114 s on 16 vCPUs (Intel Xeon).", "r²SCAN Fermi sheets at 0 K, with their orbits in a magnetic field, in our DFT code, 2 runs (12 atoms): 50 to 101 s each on 16 vCPUs (Intel Xeon).", "PBEsol Fermi sheets at 295 K, with their orbits in a magnetic field, in our DFT code (12 atoms): 243 s on 16 vCPUs (AMD EPYC 9755).", "LAK Fermi sheets at 295 K, with their orbits in a magnetic field, in our DFT code (12 atoms): 139 s on 16 vCPUs (Intel Xeon).", "LAK Fermi sheets at 0 K, with their orbits in a magnetic field, in our DFT code (12 atoms): 16 s on 16 vCPUs (AMD EPYC).", "HSE06 Fermi sheets at 295 K, with their orbits in a magnetic field, in our DFT code (12 atoms): 221 s on 16 vCPUs (Intel Xeon).", "r²SCAN with spin–orbit coupling Fermi sheets at 295 K, with their orbits in a magnetic field, in our DFT code (12 atoms): 122 s on 16 vCPUs (Intel Xeon)."]}